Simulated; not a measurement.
{"material": "amorphous Si₆₂B₂₆Ge₁₂ oxide", "family": "silicate glasses and oxynitrides", "design": {"base": "Si", "second": "Ge", "second_percent": 12, "third": "B", "third_percent": 26, "fourth": null, "fourth_percent": 0, "nitrogen": 0}, "nominal_atomic_percent": {"B": 9.06, "Ge": 4.18, "O": 65.16, "Si": 21.6}, "method": "One cell of this glass, which learned potentials quenched from the melt and DFT then relaxed. One cell's values scatter about the glass's. Springs kept the hot anions from pairing. So fast a quench leaves more disorder than a real glass has, and the composition may really crystallise or unmix. VASP then calculated the cells in r²SCAN+rVV10 at one k-point, without spin. A cell counts as relaxed if no force is over 0.15 eV/Å. A learned potential proposes how the ions follow a strain or a field, and directions in which it slides are pinned. That can leave one cell's modulus a fifth too high. The moduli are Voigt's averages, an upper bound. Neighbours are counted within 1.32 times the cation's usual distance to its three nearest anions, and their means are over the cations. The mean bond length averages each kind of bond's median. The formation energy is from the elements' crystals and molecules, whose runs had their own cutoff and k-meshes, with no correction. The electrons' responses are plain r²SCAN's. The spectrum is of independent electrons on a finer mesh, with the empty bands raised by HSE06's shift. Tauc's line is fitted where α is 30,000 to 100,000 per cm, and no gap is given where it ends well below the cells' lowest transitions. The index is at 633 nm, from ε∞ in a finite field, with that spectrum's dispersion.", "check_against_measurements": {"summary": "Against measurements on dense films and bulk glasses of oxides and oxynitrides, this method's mean error, and its root-mean-square error in a change, were: density 1% low and 5% (45 cases); Young's modulus 18% low and 21% (29 cases); index 1% high and 3% (34 cases); dielectric constant κ 3% low and 37% (76 cases); Tauc gap 13% low and 23% (31 cases, and 1 with no value). Over amorphous materials of all sorts, they were 1% high and 2% for 50 bond lengths, and 1% high and 13% for 53 coordination numbers. No formation energy or thermal conductivity was compared.", "properties": {"density": {"bar": "met", "least_change_taken_as_resolved": "12%"}, "Young's modulus": {"bar": "missed, with an error in a change of 21% (23% among films), against a bar of 11% and 64% for predicting no change", "least_change_taken_as_resolved": "26%"}, "refractive index": {"bar": "missed, with an error in a change of 4.1% among films, against a bar of 3.5% and 19% for predicting no change", "least_change_taken_as_resolved": "7%"}, "dielectric constant κ": {"bar": "missed, with an error in a change of 37% (45% among films), against a bar of 15% and 90% for predicting no change", "least_change_taken_as_resolved": "45%"}, "Tauc gap": {"bar": "missed, with an error in a change of 23%, against a bar of 9% and 39% for predicting no change", "least_change_taken_as_resolved": "26%"}, "mean bond length": {"bar": "missed, with an error in a change of 2.7% among films, against a bar of 2% and 22% for predicting no change", "least_change_taken_as_resolved": "4%"}, "mean coordination number": {"bar": "missed, with an error in a change of 13% (15% among films), against a bar of 10% and 69% for predicting no change", "least_change_taken_as_resolved": "17%"}}}, "atoms_in_the_cell": {"B": 10, "Ge": 4, "O": 67, "Si": 22}, "density_g_per_cm3": 2.361, "youngs_modulus_gpa": 48.183, "mean_coordination": 3.722, "mean_bond_length_angstrom": 1.576, "formation_energy_ev_per_atom": -2.724, "static_dielectric_constant": 3.924, "refractive_index": 1.486, "tauc_gap_ev": 6.34, "bulk_modulus_gpa": 34.008, "shear_modulus_gpa": 19.062, "electronic_dielectric_constant": 2.185, "hse06_gap_between_levels_at_gamma_ev": 6.384, "failures": [], "structure_from_the_learned_potential": {"cubic_cell_side_angstrom": 11.354, "positions_angstrom": {"B": [[3.84, 11.342, 4.781], [5.208, 4.183, 8.936], [6.18, 1.648, 1.098], [8.65, 9.827, 7.389], [3.114, 5.692, 5.569], [5.572, 1.556, 5.572], [2.797, 10.75, 8.361], [8.427, 7.128, 1.734], [10.108, 5.508, 8.978], [3.643, 6.037, 8.562]], "Ge": [[4.512, 8.762, 8.148], [8.094, 3.662, 8.255], [4.644, 7.919, 5.092], [1.346, 4.439, 9.432]], "O": [[8.659, 1.016, 2.715], [9.905, 5.582, 3.639], [4.701, 0.518, 5.703], [8.872, 2.236, 8.842], [0.247, 1.877, 4.124], [9.551, 7.74, 2.247], [6.166, 8.724, 8.662], [1.023, 8.943, 5.535], [8.005, 7.476, 9.971], [3.905, 10.205, 8.92], [1.965, 6.423, 5.533], [7.892, 9.959, 3.636], [7.868, 3.076, 4.072], [4.266, 11.099, 3.514], [7.382, 9.828, 10.831], [10.347, 10.875, 3.836], [6.991, 2.62, 1.595], [4.25, 3.46, 9.616], [4.911, 6.65, 1.99], [2.482, 5.313, 8.47], [9.265, 10.284, 1.387], [9.177, 0.34, 10.534], [0.383, 7.457, 3.694], [11.084, 4.587, 8.81], [1.665, 4.818, 11.089], [8.248, 3.643, 6.529], [5.145, 9.264, 1.935], [8.489, 5.797, 1.42], [11.095, 0.778, 8.801], [6.34, 8.109, 4.639], [6.002, 0.441, 1.717], [2.578, 11.025, 5.146], [1.547, 0.886, 2.085], [1.113, 3.448, 2.14], [1.421, 2.741, 9.4], [4.458, 9.02, 6.427], [9.458, 3.443, 2.031], [10.444, 6.796, 9.296], [0.204, 0.035, 6.07], [1.337, 0.471, 10.866], [6.877, 1.417, 5.914], [3.556, 11.08, 0.923], [5.507, 1.963, 11.317], [2.474, 0.688, 8.563], [4.892, 5.455, 8.536], [3.168, 8.192, 4.084], [7.924, 9.691, 6.236], [5.575, 7.878, 11.077], [5.135, 2.766, 5.113], [9.1, 7.859, 4.773], [1.982, 9.994, 7.572], [3.525, 7.391, 8.564], [7.284, 7.835, 1.661], [4.423, 4.417, 3.265], [4.381, 6.252, 5.592], [2.838, 2.361, 3.831], [3.005, 2.272, 0.373], [2.481, 5.64, 1.973], [6.424, 3.621, 8.734], [9.927, 9.154, 10.467], [11.113, 5.431, 1.322], [9.22, 8.712, 7.947], [9.446, 1.465, 5.517], [3.03, 4.335, 5.515], [8.802, 11.066, 7.959], [8.8, 5.143, 8.83], [4.499, 4.403, 0.659]], "Si": [[3.856, 3.461, 4.432], [4.074, 5.277, 1.95], [7.8, 8.874, 4.842], [10.128, 7.205, 3.68], [9.029, 10.823, 2.877], [9.486, 0.762, 8.997], [1.662, 7.763, 4.662], [1.455, 10.374, 6.094], [10.728, 0.73, 4.868], [5.705, 7.887, 1.344], [6.756, 8.483, 10.145], [8.121, 2.396, 5.515], [1.418, 2.161, 3.062], [4.312, 3.031, 11.167], [9.424, 8.037, 9.404], [1.249, 4.818, 1.29], [2.374, 0.807, 0.699], [8.935, 10.239, 11.179], [8.242, 2.542, 2.602], [1.18, 1.18, 9.402], [9.758, 5.019, 2.11], [4.733, 10.809, 2.007]]}}, "structure_relaxed_by_dft": {"cubic_cell_side_angstrom": 11.368, "positions_angstrom": {"B": [[3.837, 11.344, 4.781], [5.215, 4.195, 8.954], [6.182, 1.648, 1.102], [8.659, 9.847, 7.392], [3.124, 5.697, 5.579], [5.581, 1.538, 5.573], [2.806, 10.772, 8.368], [8.434, 7.135, 1.734], [10.124, 5.518, 8.978], [3.648, 6.051, 8.571]], "Ge": [[4.522, 8.778, 8.155], [8.097, 3.668, 8.267], [4.652, 7.933, 5.094], [1.353, 4.45, 9.448]], "O": [[8.67, 1.018, 2.708], [9.916, 5.592, 3.637], [4.706, 0.5, 5.7], [8.869, 2.241, 8.861], [0.251, 1.879, 4.133], [9.56, 7.747, 2.249], [6.179, 8.736, 8.672], [1.031, 8.942, 5.549], [8.017, 7.483, 9.99], [3.919, 10.226, 8.925], [1.967, 6.422, 5.525], [7.907, 9.978, 3.637], [7.883, 3.074, 4.076], [4.256, 11.106, 3.51], [7.398, 9.834, 10.845], [10.361, 10.894, 3.837], [6.993, 2.62, 1.608], [4.25, 3.48, 9.64], [4.923, 6.658, 2.0], [2.483, 5.328, 8.479], [9.278, 10.293, 1.388], [9.189, 0.338, 10.544], [0.382, 7.47, 3.699], [11.102, 4.593, 8.828], [1.681, 4.821, 11.108], [8.243, 3.633, 6.542], [5.155, 9.273, 1.938], [8.503, 5.802, 1.415], [11.105, 0.796, 8.81], [6.349, 8.13, 4.639], [5.997, 0.44, 1.721], [2.569, 11.037, 5.143], [1.545, 0.895, 2.088], [1.119, 3.461, 2.155], [1.426, 2.75, 9.428], [4.471, 9.039, 6.43], [9.47, 3.446, 2.031], [10.456, 6.809, 9.296], [0.2, 0.028, 6.078], [1.333, 0.472, 10.878], [6.892, 1.401, 5.912], [3.551, 11.088, 0.924], [5.514, 1.968, 11.331], [2.47, 0.694, 8.579], [4.897, 5.464, 8.539], [3.172, 8.205, 4.088], [7.932, 9.71, 6.239], [5.582, 7.889, 11.09], [5.144, 2.748, 5.108], [9.113, 7.88, 4.771], [1.996, 10.014, 7.572], [3.53, 7.409, 8.576], [7.289, 7.84, 1.664], [4.424, 4.433, 3.286], [4.387, 6.27, 5.609], [2.846, 2.367, 3.835], [3.01, 2.267, 0.379], [2.489, 5.653, 1.981], [6.432, 3.625, 8.76], [9.938, 9.163, 10.479], [11.131, 5.435, 1.322], [9.212, 8.724, 7.958], [9.46, 1.467, 5.52], [3.053, 4.335, 5.544], [8.825, 11.085, 7.963], [8.813, 5.155, 8.815], [4.504, 4.396, 0.681]], "Si": [[3.868, 3.462, 4.448], [4.082, 5.285, 1.963], [7.809, 8.893, 4.846], [10.141, 7.218, 3.683], [9.044, 10.84, 2.876], [9.495, 0.768, 9.006], [1.665, 7.769, 4.663], [1.455, 10.382, 6.097], [10.744, 0.733, 4.877], [5.712, 7.895, 1.345], [6.765, 8.492, 10.157], [8.13, 2.391, 5.521], [1.423, 2.168, 3.071], [4.314, 3.033, 11.185], [9.433, 8.047, 9.412], [1.257, 4.828, 1.296], [2.37, 0.803, 0.702], [8.95, 10.251, 11.192], [8.253, 2.546, 2.604], [1.177, 1.191, 9.416], [9.773, 5.023, 2.108], [4.732, 10.816, 2.008]]}}, "run_times": ["melt and quench on the learned potential PET-MAD-S 1.6 (with VASP's single points, to correct its pressure), 6 runs (98 to 103 atoms): 5,301 to 8,058 s each on 4 vCPUs (AMD EPYC).", "r²SCAN+rVV10 relaxation in VASP, 6 runs (98 to 103 atoms): 464 to 1,131 s each on 16 vCPUs (AMD EPYC, Intel Xeon).", "r²SCAN response to a field in VASP, 4 runs (98 to 103 atoms): 1,162 to 1,714 s each on 16 vCPUs (AMD EPYC, Intel Xeon).", "r²SCAN+rVV10 force constants in VASP, 4 runs (98 to 103 atoms): 1,016 to 1,979 s each on 16 vCPUs (AMD EPYC, Intel Xeon).", "r²SCAN+rVV10 elastic constants in VASP, 6 runs (98 to 103 atoms): 1,697 to 2,116 s each on 16 vCPUs (AMD EPYC).", "HSE06 levels in VASP, 4 runs (98 to 103 atoms): 169 to 249 s each on 16 vCPUs (AMD EPYC).", "r²SCAN optical spectrum in VASP, 4 runs (98 to 103 atoms): 514 to 1,109 s each on 16 vCPUs (AMD EPYC).", "r²SCAN response to a field in VASP (again, by damped steps, as the Born charges had missed their sum rule) (100 atoms): 3,367 s on 16 vCPUs (AMD EPYC)."]}